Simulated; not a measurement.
{"material": "amorphous Y₅₅Hf₂₀Zr₂₀Si₅ oxide", "nominal_atomic_percent": {"Hf": 7.34, "O": 63.3, "Si": 1.83, "Y": 20.18, "Zr": 7.34}, "how_its_cells_were_made": "The learned potential PET-MAD-S 1.6 cooled 6 melts of about 99 atoms (starting temperature 3700 to 4100 K) at 82 to 270 K/ps, with its pressure corrected to DFT's, to 45% of their starting temperature, and then to 300 K in a few ps. VASP, in r²SCAN+rVV10 without spin, then relaxed each glass's atoms and volume at 0 K. Springs kept the hot anions from pairing. So fast a quench leaves more disorder than a real glass has, and the composition may really crystallise or unmix.", "cells": 6, "density": {"method": "The volume that VASP's r²SCAN+rVV10 gave after the learned potential's quench.", "known_error": "It was 4% from the measured density (root mean square) in 45 oxide glasses and dense films.", "g_per_cm3": 5.97}, "thermal_conductivity": {"method": "Calculated by the harmonic theory of Allen and Feldman, in r²SCAN+rVV10 without spin, by our plane-wave PAW DFT code. That relaxed each cell's atoms again at its volume, to 0.003 eV/Å, and found its force constants by perturbation theory, at 500 eV and Γ. They were interpolated to 4×4×4 wavevectors, with the long-ranged forces of the Born charges. A mode's diffusivity sums its couplings to the others by the heat flux, and we gave that sum's delta function a Gaussian's standard deviation of 1 to 1.1 meV, which is four spacings of the lower half of the modes. The modes have Bose–Einstein statistics, and the structure is frozen at every temperature. Anharmonicity, the long free paths of sound waves, any electrons' heat and a film's interfaces are left out.", "known_error": "It usually reads low, and it failed its check on films. For about 55 bulk oxide glasses at room temperature, it gave a median 0.8 of the measured value, and 0.65 to 1.1 for eight in ten. About a quarter of those were measured as diffusivities, which we multiplied by our own heat capacities. For 19 oxide and nitride films the median was 0.8 too, but that range was 0.5 to 1.6, and it predicted the changes between one laboratory's films no better than assuming none. In–Zn and In–Ga–Zn oxides read 0.45 to 0.75, and no oxide of Hf or Zr could be checked. Other temperatures are nearly unchecked, and the cold values can be much lower still, as Si₃N₄'s was at 100 K.", "numerical_tests": "In tests on three to fourteen oxide cells each, other k-points, a higher cutoff or HSE06 moved the value at 300 K by under 2%. Twice the atoms moved Al₂O₃'s by 2%, and SiO₂'s by −1 ± 8%. VASP's force constants, with our own sum, agreed within 3% in two cells.", "at_300_k_w_per_m_k": 0.885, "its_standard_error_over_the_cells": 0.02, "by_cell_at_300_k_w_per_m_k": {"1": 0.875, "2": 0.865, "3": 0.889, "4": 0.968, "5": 0.873, "6": 0.841}, "thermal_diffusivity_at_300_k_mm2_per_s": 0.37, "by_temperature_w_per_m_k": {"100 K": 0.461, "150 K": 0.633, "200 K": 0.75, "250 K": 0.83, "300 K": 0.885, "400 K": 0.951, "500 K": 0.986, "600 K": 1.01}}, "minimum_thermal_conductivity": {"method": "Cahill and Pohl's formula, for comparison, with the speeds of sound from Voigt's averages of VASP's r²SCAN+rVV10 elastic constants. For those a learned potential proposed how the ions follow a strain.", "known_error": "For about 75 oxides and nitrides, the value at 300 K was a median 1.0 times the measured one, and 0.7 to 1.6 for eight in ten. Such cells' Young's moduli average about a fifth under the measured ones, so the speeds are probably a tenth low.", "longitudinal_and_transverse_speeds_km_per_s": [5.28, 2.72], "at_300_k_w_per_m_k": 0.94, "at_high_temperature_w_per_m_k": 1.1}, "thermodynamics": {"method": "Our harmonic sums over the same r²SCAN+rVV10 modes of our DFT code, at constant volume.", "known_error": "They weren't checked against measurements. They leave out anharmonicity, expansion, the glass transition and the configurational entropy.", "heat_capacity_j_per_g_k": {"100 K": 0.168, "150 K": 0.255, "200 K": 0.32, "250 K": 0.367, "300 K": 0.401, "400 K": 0.443, "500 K": 0.466, "600 K": 0.48}, "vibrational_entropy_at_300_k_j_per_k_and_mole_of_atoms": 20.5, "zero_point_energy_mev_per_atom": 64.8}, "vibrations": {"method": "Our sums over the same harmonic r²SCAN+rVV10 modes and Allen–Feldman diffusivities of our DFT code, with the cells pooled. A participation ratio is 1 where all atoms share a mode's energy equally.", "known_error": "They weren't checked against measurements. In four cells of various glasses, VASP's wavenumbers agreed within about 5 cm⁻¹ (root mean square). So small a cell describes the lowest band poorly, and overstates a localised mode's participation ratio.", "columns": ["per cent of the modes", "their mean diffusivity in mm²/s", "per cent of the conductivity at 300 K", "their mean participation ratio at Γ", "per cent of the infrared intensity at Γ, by the Born charges of every cell"], "by_wavenumber_per_cm": {"0 to 100": [8.6, 0.648, 19.2, 0.26, 1.4], "100 to 200": [19.9, 0.459, 30.5, 0.33, 7.2], "200 to 300": [17.9, 0.332, 18.5, 0.4, 18.7], "300 to 400": [16.0, 0.283, 12.5, 0.36, 33.2], "400 to 500": [15.1, 0.282, 10.2, 0.32, 19.9], "500 to 600": [10.9, 0.27, 6.0, 0.3, 9.4], "600 to 700": [6.3, 0.257, 2.7, 0.23, 4.0], "700 to 800": [2.9, 0.1, 0.4, 0.09, 1.8], "800 to 900": [1.2, 0.029, 0.0, 0.03, 1.4], "900 to 1000": [1.0, 0.033, 0.0, 0.04, 2.0], "1000 to 1100": [0.3, 0.052, 0.0, 0.03, 1.0]}}, "dielectric_response": {"method": "Perturbation theory in r²SCAN+rVV10 by our DFT code, on a shifted 2×2×2 mesh, with the ions' part from the harmonic modes at Γ. One soft mode can dominate that part in a cell, so these are medians over every cell.", "known_error": "These weren't themselves checked against measurements. In 356 oxide cells both constants were a median 2% above those of a method in VASP, whose static constant erred by about 25% against measured oxides. That one was 1.6 to 1.8 times too high for five of nine films with much La or Zr, and only 0.4 to 0.6 of the four highest measured constants, those of Nb₂O₅, SrTa₂O₆, LaLuO₃ and a bismuth borate.", "electronic_dielectric_constant": 4.05, "static_dielectric_constant": 20.2, "mean_born_charges_e": {"Hf": 4.78, "O": -2.43, "Si": 3.29, "Y": 3.82, "Zr": 4.92}}, "notes_on_the_results": {"remarks": ["1 of the 6 melts showed Bragg peaks at first, and ended amorphous only when cooled again, faster."]}, "run_times": ["r²SCAN+rVV10 relaxation, perturbation theory with a field and Allen–Feldman sums in our DFT code, 6 runs (98 to 101 atoms): 641 to 806 s each on 16 vCPUs (AMD EPYC)."]}